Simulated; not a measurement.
{"formula": "CoIr3Ga4", "space_group": "I4/mmm", "property": "plasma frequency and Fermi velocity", "method": {"name": "r²SCAN", "program": "The DFT code and BoltzTraP2 26.3.1", "known_error": "In our tests on 28 metals, its plasma frequencies missed the measured ones by 13% in the median and were mostly too high, most of all in the magnets Fe and FeSn, at 1.7 and 2.6 times the measured."}, "notes": ["BoltzTraP2 interpolated the bands from 2967 irreducible k-points. The sums over the Fermi surface are at 300 K, without spin–orbit coupling. The plasma frequency is Drude's, unscreened. All electrons are taken to have one mean free path λ, which isn't calculated. Correlations that make electrons heavier are left out.", "These are the figures of the magnetic order that is given, and can change much with that order.", "The remaining notes are on the crystal's structure and ground state.", "r²SCAN puts the magnetic metals Cr, Fe and Co too low in energy beside many of their compounds, so one that has been made can seem unstable, most of all where that element is among its competing phases.", "r²SCAN can give a metal moments that are too large, or that the real one lacks, and can choose the wrong order."], "values": {"plasma_frequency_eV": 3.86, "rms_fermi_velocity_1e5_m_per_s": 5.43, "resistivity_times_mean_free_path_1e-16_ohm_m2": 20.6, "lowest_plasma_frequency_eV": 3.4, "highest_plasma_frequency_eV": 4.64, "resistivity_times_mean_free_path_along_best_axis_1e-16_ohm_m2": 13.8, "resistivity_times_mean_free_path_along_worst_axis_1e-16_ohm_m2": 27.3}, "structure": {"cell": {"a": 4.208, "c": 12.173}, "sites": [["Co", "2a", 0, 0, 0], ["Ir", "2b", 0, 0, 0.5], ["Ir", "4e", 0, 0, 0.2478], ["Ga", "8g", 0, 0.5, 0.1214]], "relaxed_in": "r²SCAN", "starting_structure": "a calculated one from the Alexandria database"}, "ground_state": {"method": "r²SCAN", "program": "dft", "energy_above_hull_meV_per_atom": 35, "magnetic_order": "antiferromagnetic"}, "notes_on_the_results": {"notes": ["The plasma frequency is 3.40 eV in the ab plane and 4.64 along c, with a root mean square of 3.86. On their own k-mesh, these sums have 0.26 states per eV and atom at the Fermi level.", "The resistivity times λ is 27.3 × 10⁻¹⁶ Ω m² in the ab plane and 13.8 along c, with a harmonic mean of 20.6."]}, "run_times": {"this_property": ["r²SCAN single point with band energies, 16 runs (16 atoms, 400 k-points, spin-polarised): from 26 s (bands at 70 k-points) to 92 s (bands at 494 k-points) on 16 vCPUs (AMD EPYC), summing to 19 min.", "BoltzTraP2, band interpolation and Boltzmann transport, 5 runs (16 atoms, 10 bands): from 7 s (70 irreducible k-points) to 50 s (2,967 irreducible k-points) on 4 vCPUs (Intel Xeon), summing to 89 s.", "Together these used 5.1 vCPU-hours."]}}